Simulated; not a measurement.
{"formula": "Pt3In2Sn2", "space_group": "C2/m", "property": "electric field gradients and quadrupole couplings", "method": {"name": "r²SCAN", "program": "dft", "known_error": "These runs use's own PAW data, which differ from the ground state's."}, "notes": ["The gradients are for atoms at rest. Vzz is the tensor's principal value of largest size. A coupling is the size of eQVzz/h, for the isotope's tabulated quadrupole moment Q (Stone, IAEA, INDC(NDS)-0833, 2021). A site's number counts its element's sites in the structure's order.", "Spin–orbit coupling is left out, which can move the gradients at and beside Pt, In and Sn. In our tests it moved some heavy elements' by next to nothing, and Bi's in Bi₂Se₃ by over half."], "caution": "Some of these results are doubtful; see the notes after them.", "structure": {"cell": {"a": 12.729, "b": 4.233, "c": 5.545, "beta": 103.42}, "sites": [["Pt", "2a", 0, 0, 0], ["Pt", "4i", 0.2046, 0, 0.3301], ["In", "4i", 0.1796, 0, 0.8155], ["Sn", "4i", 0.4333, 0, 0.6821]], "relaxed_in": "r²SCAN", "starting_structure": "a calculated one from the Alexandria database"}, "values": {"sites": {"Pt1": {"Vzz_1e21_V_per_m2": -17.7, "asymmetry": 0.04, "Vzz_axis": "towards a neighbouring Pt"}, "Pt2": {"Vzz_1e21_V_per_m2": 10.5, "asymmetry": 0.51, "Vzz_axis": "at 62° to its shortest bond (to Sn)"}, "In": {"Vzz_1e21_V_per_m2": -16.9, "asymmetry": 0.48, "isotope": "115In", "quadrupole_coupling_size_MHz": 316, "highest_NQR_line_MHz": 51.7}, "Sn": {"Vzz_1e21_V_per_m2": 10.1, "asymmetry": 0.98}}}, "ground_state": {"method": "r²SCAN", "program": "dft", "energy_above_hull_meV_per_atom": 91, "magnetic_order": "none"}, "notes_on_the_results": {"notes": ["By Löwdin's projections in the DFT code, Pt1's d orbitals hold 9.09 electrons, and dxy + dx²−y² − (dxz + dyz)/2 − dz² is +0.03, with z along the axis of Vzz; Pt2's d orbitals hold 9.08 electrons, and dxy + dx²−y² − (dxz + dyz)/2 − dz² is −0.01, with z along the axis of Vzz. These counts move charge from anions to cations, so they compare only between sites with like neighbours, and to about 0.03 electron. A positive imbalance makes Vzz more positive, but uneven p orbitals, which aren't counted, often outweigh it.", "The gradient at Pt1 and Pt2 is what is left of large parts that cancel.", "At In and Sn, a coarser mesh of k-points may change the gradient by up to a quarter, or by 0.04 × 10²¹ V/m² where it is small.", "We haven't compared a gradient at Pt1 and Pt2 with measurement, so the known error doesn't cover it.", "Where the asymmetry is near 1, Vzz's sign and axis say little."]}, "run_times": {"this_property": ["r²SCAN single point with electric field gradients (7 atoms, 3,120 k-points): 22 s on 16 vCPUs (Intel Xeon).", "r²SCAN single point with electric field gradients on a coarser k-mesh as a check (7 atoms, 1,350 k-points): 53 s on 4 vCPUs (Intel Xeon).", "r²SCAN single point (7 atoms, 588 k-points): 36 s on 4 vCPUs (AMD EPYC).", "Together these used 12 vCPU-minutes."]}}